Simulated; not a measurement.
{"formula": "YRhBC", "space_group": "P4/nmm", "property": "orbital make-up of the electronic states", "method": {"name": "r²SCAN, with Löwdin's projections of the states", "program": "our DFT code", "known_error": "In our tests on 61 crystals, our DFT code and VASP agreed within 0.05 eV on a centre and 1 point on a share nine times in ten, but another choice of orbitals often changes a share by 10 to 60% of itself, and typically moves a centre by 0.1 eV, or by 0.3 for an early metal's d and 0.7 for a metal's p."}, "notes": ["Our DFT code projects the states on free atoms' orbitals, made orthogonal by Löwdin's method, and our own script averages over energy, so counts and shares are approximate.", "A shell's centre is the mean energy of the middle 80% of its filled states, over all its element's atoms, and its marks are the means around their 10% and 90% points. Its count includes its share of the bonds, so a formally empty shell has one too.", "Energies are from the Fermi level, and states are counted down to −12 eV, or −17 for Y 4d, B 2p and C 2p. A shell may have gaps between its marks, so its centre is a mean and needn't be a level. Weight in a distant band can pull a mark far out, and the centre too.", "Densities of states are of both spins, and are converged to about 5%, except beside narrow peaks and in dips. Those at the Fermi level are averaged over about 0.1 eV, so beside a steep edge they take in its tail.", "The rest of the states lies in shells that aren't named, such as most elements' outer s, or in no orbital, as between the atoms. Most metals' empty p shells aren't projected on, so their neighbours' counts and shares take in part of that weight.", "The d shell of Y is wide enough to take in part of the neighbours' states, so its weight in the filled states and at the Fermi level can be too high."], "structure": {"origin_choice": 2, "cell": {"a": 3.695, "c": 7.752}, "sites": [["Y", "2c", 0.25, 0.25, 0.338], ["Rh", "2a", 0.75, 0.25, 0], ["B", "2c", 0.25, 0.25, 0.8407], ["C", "2c", 0.25, 0.25, 0.6484]], "relaxed_in": "r²SCAN", "starting_structure": "a calculated one from the Alexandria database"}, "values": {"filled_shells": {"Y 4d": {"electrons_per_atom": 1.8, "centre_eV": null, "lower_mark_eV": null, "upper_mark_eV": -0.6}, "Rh 4d": {"electrons_per_atom": 8.2, "centre_eV": -2.6, "lower_mark_eV": -5.5, "upper_mark_eV": -0.6}, "B 2p": {"electrons_per_atom": 2.4, "centre_eV": null, "lower_mark_eV": null, "upper_mark_eV": -1.7}, "C 2p": {"electrons_per_atom": 3.3, "centre_eV": -2.32, "lower_mark_eV": -5.2, "upper_mark_eV": -0.5}}, "states_at_the_fermi_level_per_eV_per_atom": 0.36, "mean_states_per_eV_per_atom_in_ranges_from_the_fermi_level": {"−1.5 to 0 eV": 0.89, "−0.3 to 0 eV": 0.51, "0 to 0.3 eV": 0.3, "0 to 1.5 eV": 0.2}, "shares_at_the_fermi_level_percent": {"Rh 4d": 48, "C 2p": 25, "Y 4d": 12, "B 2p": 8, "the rest": 7}, "states_at_the_fermi_level_per_eV_per_atom_of_its_element": {"Y 4d": 0.17, "Rh 4d": 0.68, "B 2p": 0.11, "C 2p": 0.36}}, "ground_state": {"method": "r²SCAN", "program": "our DFT code", "energy_above_hull_meV_per_atom": 33, "magnetic_order": "none"}, "notes_on_the_results": {"notes": ["Part of Y 4d lies far down, among the s bands, which pull its lower mark down to −9.1 eV, and can pull its centre too, which comes out at −2.75 eV, so neither is given as a value.", "Part of B 2p lies far down, among the s bands, which pull its lower mark down to −8.7 eV, and can pull its centre too, which comes out at −4.34 eV, so neither is given as a value.", "Within 1.5 eV of the Fermi level the density of states, per eV and atom and averaged over about 0.1 eV, is highest (1.22) at −1.25 eV. It stays above half of that from −1.53 to −0.28 eV, which reaches beyond those 1.5 eV. Within 1.5 eV of the Fermi level it is lowest (0.100) at +1.35 eV."]}, "run_times": {"this_property": ["Our DFT code, r²SCAN single point with density of states (8 atoms, 500 k-points, 2,916-point k-mesh for the density of states): 11 s on 16 vCPUs (AMD EPYC)."]}}